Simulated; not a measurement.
{"property": "core-level binding energies and their shifts (XPS)", "surface": "TiN(111), with a full layer of NH in the places of the next N", "species": "SF6 (sulfur hexafluoride), after a reaction on the surface. It is split into F4S (with no bond to the surface) and 2 × F (bonded to the surface's Ti). Within the adsorbate 2 S–F bonds opened. Within the slab 3 Ti–N bonds opened.", "series": ["Core levels of the products of the adsorption of fluorinating gases on TiN(111), with a full layer of NH in the places of the next N, changing the gas", "Core levels of the products of the adsorption of compounds of S on TiN(111), with a full layer of NH in the places of the next N, changing the ligands", "Core levels of the products of the adsorption of the compounds MF6 on TiN(111), with a full layer of NH in the places of the next N, changing the central atom M", "Core levels of the products of the adsorption of SF6 on NHx-ended nitrides, changing the nitride", "Core levels of the products of the adsorption of SF6 on TiN(111), changing how the surface is ended"], "slab": "The slab was cut from the bulk crystal, with 7 atomic layers, of which 4 are Ti. The lowest 3 are held at the bulk's places. A held layer of O covers its back. Here its cell has 48 Ti, 48 N, 12 H, 12 O, S and 6 F in all, on 0.93 nm², which makes 1.08 of the added species per nm². The full, ordered layer is an idealised ending.", "definition": "A binding energy is the energy that takes one electron out of that atom's core shell, with the other electrons relaxed and the nuclei held, as in the main line of an X-ray photoelectron spectrum (XPS). It counts from the Fermi level. For a shift from a gas, the clean face's work function is added. A shift is this line less the other, so that a positive one is a higher binding energy. Its initial-state part is the change in the depth of the shell's Kohn–Sham level without a hole, and its final-state part is the rest, which is negative where the hole is better screened. Satellites, multiplets and vibrations are left out.", "method": "Plane-wave PAW DFT in VASP 6.6.1, in r²SCAN, RPBE and PBEsol, all on that one structure, with a cutoff of 450 eV, real-space projectors, Gaussian smearing of 0.15 eV, a shifted 3×3 mesh, and the Coulomb kernel cut off across the vacuum. The PAW files are Ti_sv, N_GW, H, O, S_GW and F. Each energy is the difference of two self-consistent total energies, with and without the hole (ΔSCF). The hole is spherical and has no spin, and the rest of the core is frozen. The runs have no spin. The electron goes to the Fermi level. Our own classical correction, for a charge and its mirror image with the calculated dipole, takes out the repulsion of the hole's periodic images. Charges are Bader's, from critic2, and count the hole's own. They're only a rough guide to a shift, since a hole makes its atom's basin swell, and the border between two atoms of one element moves easily. So a species' gain of Bader electrons overstates what the hole draws from the slab, most of all where its atom is bonded to the surface. A bond here is a distance within about 0.4 Å of the sum of two covalent radii.", "scale": "The calculation gives only differences, so each functional is made to match one measured line of each element, which no shift depends on: F 1s at 694.31 eV in HF gas (as given by Beach, 1985); S 2p3/2 at 170.2 eV in H2S gas (as given by Jolly, 1980); Ti 2p3/2 at 453.8 eV from the Fermi level in titanium (as given by the X-Ray Data Booklet); N 1s at 405.52 eV in NH3 gas (as given by Jana and Herbert, 2023).", "known_errors": "Our lab check was on faces of metals, clean and with atoms or small molecules. r²SCAN missed 19 measured shifts of the substrate's own top atoms by 0.07 eV on average, or 20% of their mean size (RPBE by 0.06 eV and PBEsol by 0.06 eV), and by 0.1 at most, and had the right sign in 15 of the 15 of 0.2 eV or more. It missed 34 binding energies by 0.20 eV on average, or 0.05% (RPBE by 0.26 eV and PBEsol by 0.27 eV), and by 0.7 at most. In a change of those from one species or surface to another it missed by 0.29 eV, or 23% of the changes' mean size. That met our own marks. It had no case like this one, with such a species on this sort of substrate, so these values' errors may be larger. The scale of Ti is set in a metallic crystal, and carries over to other materials less well. On such scales r²SCAN's binding energies of gases were off from measurements by -0.1 to +0.1 eV for Sn, -1.2 to -0.3 eV for Ti, -1.1 to -0.3 eV for Cr, +0.3 to +0.4 eV for Fe and +0.2 to +0.9 eV for Co (at most 0.3%), and no other element was tested. A distance between such a line and another element's has that error too, and shifts between like compounds should be surer. On the molecules by which we chose the PAW files, r²SCAN's shifts differed on average from those of all-electron PySCF, whose whole core relaxes, by 0.03 eV for F (3%; 8 molecules; 0.01 eV in the final-state part alone), 0.29 eV for S (6%; 6 molecules; 0.05 eV in the final-state part alone), 0.09 eV for Ti (3%; 3 molecules; 0.10 eV in the final-state part alone) and 0.04 eV for N (1%; 8 molecules; 0.02 eV in the final-state part alone). In tests on Al, Cu or Ru, a line moved by 0.02 eV on average and 0.07 at most with the holes twice as far apart, at the same coverage (6 holes, in PBEsol); by 0.01 eV on average and 0.02 at most with a finer k-mesh (6 holes, in PBEsol); by 0.04 eV on average and 0.14 at most with a cutoff of 600 eV and exact projectors (6 holes, in r²SCAN). At the top of a tall species the holes' distance moved one by 0.11 eV. No thicker slab of a metal was tested. No shift of a surface species from a free molecule was checked against measurements, and such a one also has the error of the face's vacuum level. The lines are for this coverage, and include the field of the species in the other cells. In three PBEsol tests outside metals, a quarter of the coverage moved a line by 0.14 to 0.37 eV, or 14 to 27% of the species' change to the vacuum level. A line also depends on its structure: bonds 0.02 Å shorter moved one molecule's Hf 4f by 0.22 eV.", "substrate": {"about": "Its own lines are of a hole in a supercell of 128 atoms of the bulk crystal, at the slab's calculated lattice. The scales' crystals have lattices of their own, so even a pure metal's line can differ a little from the one that sets its scale.", "binding_energy_eV": {"Ti 2p3/2": {"r²SCAN": 454.73, "RPBE": 454.75, "PBEsol": 454.76}, "N 1s": {"r²SCAN": 397.22, "RPBE": 397.22, "PBEsol": 397.43}}, "clean_face's_work_function_eV": {"r²SCAN": 2.43, "RPBE": 2.39, "PBEsol": 2.54}, "work_function_with_the_species_in_r²SCAN_eV": 4.29}, "lines": [{"line": "F 1s", "atom": "F1", "which_is": "F, bonded to Ti of the surface", "atoms_like_it_with_itself": 2, "bond_lengths_ang": {"surface Ti": [1.94]}, "hydrogen_bonds": ["accepted from N, 2.14 Å from the H"], "height_over_the_clean_face's_outermost_heavy_atom_ang": 2.2, "binding_energy_eV": {"r²SCAN": 684.06, "RPBE": 683.86, "PBEsol": 684.02}, "shifts": [{"from": "free SF6's F bonded to S", "eV": {"r²SCAN": -8.39, "RPBE": -8.34, "PBEsol": -8.24}, "initial-state_part_in_r²SCAN_eV": -5.13, "final-state_part_in_r²SCAN_eV": -3.26}], "in_r²SCAN": {"bader_charge_without_and_with_the_hole_e": [-0.72, -0.02], "species'_gain_of_bader_electrons_with_the_hole": 0.47, "range_of_the_like_atoms'_initial-state_shifts_from_this_one_eV": [0.0, 0.06], "correction_for_the_hole's_images_already_included_eV": -0.04}}, {"line": "S 2p3/2", "atom": "S2", "which_is": "S in F4S (which has no bond to the surface), bonded to 4 F", "atoms_like_it_with_itself": 1, "bond_lengths_ang": {"F": [1.57, 1.57, 1.64, 1.78]}, "height_over_the_clean_face's_outermost_heavy_atom_ang": 3.8, "doubt": "The hole draws much of an electron from the slab, although its species has no bond to the surface. That state may be weak in a spectrum, whose main line would then lie higher.", "binding_energy_eV": {"r²SCAN": 168.45, "RPBE": 168.19, "PBEsol": 168.19}, "shifts": [{"from": "free SF6's S bonded to 6 F", "eV": {"r²SCAN": -9.2, "RPBE": -8.98, "PBEsol": -8.84}, "initial-state_part_in_r²SCAN_eV": -5.15, "final-state_part_in_r²SCAN_eV": -4.05}], "in_r²SCAN": {"bader_charge_without_and_with_the_hole_e": [2.6, 1.87], "species'_gain_of_bader_electrons_with_the_hole": 1.02, "correction_for_the_hole's_images_already_included_eV": 0.0}}, {"line": "F 1s", "atom": "F3", "which_is": "F in F4S (which has no bond to the surface), bonded to S", "atoms_like_it_with_itself": 2, "bond_lengths_ang": {"S": [1.78]}, "hydrogen_bonds": ["accepted from N, 1.97 Å from the H"], "height_over_the_clean_face's_outermost_heavy_atom_ang": 2.7, "doubt": "The hole draws much of an electron from the slab, although its species has no bond to the surface. That state may be weak in a spectrum, whose main line would then lie higher.", "binding_energy_eV": {"r²SCAN": 685.42, "RPBE": 685.24, "PBEsol": 685.36}, "shifts": [{"from": "free SF6's F bonded to S", "eV": {"r²SCAN": -7.03, "RPBE": -6.96, "PBEsol": -6.89}, "initial-state_part_in_r²SCAN_eV": -3.9, "final-state_part_in_r²SCAN_eV": -3.13}], "in_r²SCAN": {"bader_charge_without_and_with_the_hole_e": [-0.66, 0.01], "species'_gain_of_bader_electrons_with_the_hole": 0.6, "range_of_the_like_atoms'_initial-state_shifts_from_this_one_eV": [0.0, 0.84], "correction_for_the_hole's_images_already_included_eV": -0.05}}, {"line": "F 1s", "atom": "F4", "which_is": "F in F4S (which has no bond to the surface), bonded to S", "atoms_like_it_with_itself": 2, "bond_lengths_ang": {"S": [1.57]}, "height_over_the_clean_face's_outermost_heavy_atom_ang": 4.9, "doubt": "The hole draws much of an electron from the slab, although its species has no bond to the surface. That state may be weak in a spectrum, whose main line would then lie higher.", "binding_energy_eV": {"r²SCAN": 687.65, "RPBE": 687.41, "PBEsol": 687.49}, "shifts": [{"from": "free SF6's F bonded to S", "eV": {"r²SCAN": -4.8, "RPBE": -4.79, "PBEsol": -4.76}, "initial-state_part_in_r²SCAN_eV": -1.68, "final-state_part_in_r²SCAN_eV": -3.12}], "in_r²SCAN": {"bader_charge_without_and_with_the_hole_e": [-0.67, 0.0], "species'_gain_of_bader_electrons_with_the_hole": 0.83, "range_of_the_like_atoms'_initial-state_shifts_from_this_one_eV": [0.0, 0.15], "correction_for_the_hole's_images_already_included_eV": -0.11}}, {"line": "Ti 2p3/2", "atom": "Ti5", "which_is": "surface Ti bonded to 3 N, and to 2 F of the species", "atoms_like_it_with_itself": 1, "bond_lengths_ang": {"N": [1.9, 2.0, 2.04], "species F": [1.83, 1.94]}, "height_over_the_clean_face's_outermost_heavy_atom_ang": 0.9, "binding_energy_eV": {"r²SCAN": 456.21, "RPBE": 456.04, "PBEsol": 455.98}, "shifts": [{"from": "the substrate's own line", "eV": {"r²SCAN": 1.48, "RPBE": 1.29, "PBEsol": 1.22}, "initial-state_part_in_r²SCAN_eV": 0.92, "final-state_part_in_r²SCAN_eV": 0.56}], "in_r²SCAN": {"bader_charge_without_and_with_the_hole_e": [2.23, 1.9], "correction_for_the_hole's_images_already_included_eV": 0.0}}], "agreement_of_the_functionals": {"shifts_whose_sign_they_agree_on": 5, "shifts_whose_sign_they_disagree_on": 0, "their_mean_span": "0.19 eV, or 3% of the shifts' mean size"}, "clean_face's_top_atoms'_binding_energies_in_r²SCAN_eV": ["Ti bonded to 6 N, 1.1 Å deep: 454.92", "Ti bonded to 6 N, 3.5 Å deep: 454.71"], "structure": {"about": "In Å, with z along the outward normal. The atoms with lines are numbered, and the rest of the species and the slab's nearest atoms follow.", "cell_ang": [[10.347, 0.0, 0.0], [-5.174, 8.961, 0.0], [0.0, 0.0, 25.0]], "atoms": ["F1 0.00 0.00 0.00", "S2 -0.50 1.69 1.63", "F3 -0.33 3.02 0.47", "F4 -0.99 2.77 2.67", "Ti5 1.44 0.27 -1.27", "F -1.90 1.46 0.95", "F -0.88 0.51 2.70", "F 2.35 0.77 0.23", "N 0.64 1.79 -2.07", "H 0.32 2.33 -1.26", "N 0.70 -1.40 -2.08", "N 3.30 0.14 -2.11", "H -1.74 0.15 -1.24", "H 3.89 0.18 -1.28", "H -1.86 3.10 -1.24", "H 0.31 -1.90 -1.27", "H 0.71 4.61 -1.23", "H 3.23 3.10 -1.22", "N -1.90 0.16 -2.24", "N -1.90 3.15 -2.25", "N 0.70 4.65 -2.25", "H 5.85 1.72 -1.22", "Ti -1.01 1.62 -3.34", "Ti -0.98 -1.28 -3.32", "Ti 1.58 3.13 -3.35", "N 3.28 3.16 -2.23"]}, "run_times": ["the ground state of a slab in VASP, in PBEsol and then RPBE and then r²SCAN (127 atoms): 1,785 s on 16 vCPUs (AMD EPYC).", "a core hole of a slab in VASP, in PBEsol and then RPBE and then r²SCAN, 5 runs (127 atoms): 3,328 to 5,820 s each on 16 vCPUs (AMD EPYC, Intel Xeon)."]}